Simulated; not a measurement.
{"fragment": "SiH2Cl", "formula": "SiH2Cl", "covered_by": "N(CH3)2*, 5 in the cell, or 3.7 a nm²", "face": "C54-TiSi₂(111)", "about": "Part of a network of reactions for the thermal atomic layer deposition of TiSi2 on itself. The slab was cut from the crystal at rev-vdW-DF2's lattice (a = 4.805, b = 8.267, c = 8.541 Å), and is 6.9 Å thick, with its lowest 42% of atoms held and Si outermost. In rev-vdW-DF2 it had the lowest surface energy of 26 endings of 9 low-index faces that aren't polar, each in its smallest cell, at chemical potentials midway between those of the film's equilibria with its two neighbouring solids. In rev-vdW-DF2's tests of this slab with Cl, CO and an adatom, a finer k-mesh than the energies' moved an energy of adsorption by up to 0.01 eV (1.1%), a wider cell (where the site was the same) by 0.006 eV (0.5%), and more held layers by 0.04 eV (3.5%), where the percentages are of those energies' mean size. The film is taken to be this form of the crystal, though it may grow in another, or be amorphous.", "method": "Plane-wave PAW DFT in our DFT code. rev-vdW-DF2 made the structures and vibrations, from starts that learned potentials proposed, and r²SCAN+rVV10, optB88-vdW and RPBE are single points on those structures. optB88-vdW is close kin to rev-vdW-DF2, so their agreement shows little. RPBE has no dispersion, so it binds large fragments too weakly, to the slab and to each other. A star marks what is adsorbed. Energies are electronic, with no zero-point energy unless they say so. PET-MAD ran with D3 dispersion. The slab is Ti24Si48, with its lowest 30 atoms held, in a cell of 1.36 nm² by 25 Å, with a dipole correction. Its k-mesh is 2×2 shifted for structures and 3×3 for energies, which are extrapolated from a Gaussian smearing of 0.2 eV. Each energy had a search for lower electronic states. rev-vdW-DF2's also tested for a magnet, and the other methods have spin only where it found one. In a bond or a structure the slab's atoms are marked (s) and the layer's (l), and z is from the slab's highest atom under the layer alone. Atoms count as bonded within 1.22 times the sum of their covalent radii plus 0.1 Å, and hollows of different stacking aren't told apart. Wavenumbers are with the slab held still, so by the reduced mass the stretch of a bond to one of its atoms is too low, by up to about half where that atom is much the lighter. The layer is held still too, so the stretch of a heavy atom's bond to one of its light atoms can be several times too low. The layer's copies are spectators, and whatever the equation names is added to them. Every structure has that same count, which stay whole on the slab but are arranged anew, and its energy is taken against the layer alone, as its own search arranged it, which needn't be the lowest way. What is added can squeeze the spectators into the rest of a small cell, which can cost more than on a wide face at this coverage. Only a metal atom that is added, bare or in a complex, may bond to spectators, and not if one of its ligands is their like. Any other bond to one counts as another species, and so as another step. Whether such a layer would form, or last at a process's temperature, isn't tested here.", "the_layer_alone_in_rev-vdW-DF2": {"copies_by_their_bonds": {"N to 1 Si and 1 Ti": 3, "N to 1 Si": 2}}, "known_errors": ["Against 9 binding energies of H, O and small molecules on Ru, Rh and Ir, derived from measurements, the mean absolute error was 0.33 eV (29% of the mean size) in rev-vdW-DF2, 0.49 (43%) in r²SCAN+rVV10, 0.33 (29%) in optB88-vdW and 0.29 (25%) in RPBE. In rev-vdW-DF2, all of them were too strong. RPBE's error is mostly that of NH₃ and two alkanes, which it binds too weakly or not at all. In rev-vdW-DF2, 7 differences between them of over 0.2 eV (0.61 on average) were 25% off, and 100% had the right sign. So rev-vdW-DF2 missed our pass mark (0.2 eV and 25%, with differences under 50% off and 85% right in sign). Trends between faces are barely tested. No measured case had a halogen, a precursor or a large ligand, or was on Mo or a compound.", "That check is of clean faces. Among spectators only two values were checked, water's binding among O on Ru and CO's barrier to burning among O on Rh (with 0.44 of a layer, against the measured 0.5), and the mean absolute error was 0.18 eV (20% of the mean size) in rev-vdW-DF2, 0.33 (37%) in r²SCAN+rVV10, 0.18 (21%) in optB88-vdW and 0.27 (30%) in RPBE. These are too few for a pass.", "A lower arrangement may exist. A fragment that is no step's reactant has seldom had such a start.", "Of 161 random states and tops on covered faces, a search twice as long from another seed found one lower by over 0.1 eV for 29 (18%), by 1.12 eV at most, and only a higher one for 25. It found one for 1 of the 2 that had none.", "In 14 random cases with no spin in the narrower cells, VASP's r²SCAN+rVV10 gave the saddles' heights over their two ends within 0.008 eV of this program's on average (1.0% of their mean size), and 0.04 eV at worst."], "search": "The learned potential PET-MAD relaxed 68 starts, and then 32 changes to the lowest. Some were set aside, as it bonded to a spectator (2 starts); one of the slab's atoms left its site (1 start); it broke up (1 start). Another learned potential relaxed the lowest again. DFT relaxed 5 of the proposed structures.", "reaction": "SiH4(g) + HCl(g) → SiH2Cl* + 1.5 H2(g)", "its_energy_eV": {"covered": {"rev-vdW-DF2": -0.81, "r²SCAN+rVV10": -0.81, "optB88-vdW": -1.0, "RPBE": -0.11, "range": "0.89 eV, 130% of their mean size (0.19 eV without RPBE)", "signs": "agree"}, "clean": {"rev-vdW-DF2": -1.35, "r²SCAN+rVV10": -1.34, "optB88-vdW": -1.35, "RPBE": -0.68}}, "rise_from_the_clean_face_eV": {"rev-vdW-DF2": 0.54, "r²SCAN+rVV10": 0.53, "optB88-vdW": 0.35, "RPBE": 0.57, "range": "0.22 eV, 44% of their mean size (0.19 eV without RPBE)", "signs": "agree"}, "in_rev-vdW-DF2": {"bonded": "Si to 1 Si", "bonded_on_the_clean_face": "Si to 2 Si and 1 Ti", "bonds_to_the_slab_Å": {"Si1–Si(s)": [2.36]}, "own_bonds_Å": {"Si1–H2": 1.5, "Si1–H3": 1.5, "Si1–Cl4": 2.12}, "bader_charge_e": -0.28, "bader_charges_e": {"Si1": 1.78, "H2": -0.65, "H3": -0.64, "Cl4": -0.77}, "work_function_eV": {"the_layer_alone": 3.29, "with_it": 3.72}, "wavenumbers_cm-1": "51 69 96 103 251 382 457 678 752 881 2085 2104", "to_the_nearest_spectators_Å": ["H3–H(l) 2.50", "Si1–H(l) 2.90", "Cl4–H(l) 3.04"], "structure_Å": "Si1 0.00 0.00 2.18; H2 -1.13 -0.15 3.16; H3 1.00 -1.08 2.48; Cl4 0.94 1.79 2.82; Si(s) -0.57 -0.04 -0.11; H(l) 2.93 -2.51 3.17; H(l) -1.01 -2.72 2.20; H(l) 3.89 1.07 3.01"}, "run_times": ["a search for a fragment's layers with the learned potential PET-MAD (180 atoms): 5,243 s on 16 vCPUs (AMD EPYC).", "anneals by molecular dynamics, and relaxations with a learned potential, and not DFT (117 atoms): 127 s on one shared H100.", "relaxations with a learned potential, and not DFT, 2 runs (117 to 121 atoms): 1 to 2 s each on one shared H100.", "rev-vdW-DF2 relaxation of a slab in our DFT code, 10 runs (117 to 121 atoms): 123 to 877 s each on 16 vCPUs (AMD EPYC, Intel Xeon).", "rev-vdW-DF2 single point on a slab in our DFT code, with a search for lower electronic states, 3 runs (117 to 121 atoms): 78 to 351 s each on 16 vCPUs (AMD EPYC, Intel Xeon).", "a search for a fragment's poses with the learned potential PET-MAD (76 atoms): 168 s on 16 vCPUs (AMD EPYC).", "a search for a fragment's poses among spectators with the learned potential PET-MAD (121 atoms): 431 s on 16 vCPUs (AMD EPYC).", "r²SCAN+rVV10 single point on a slab in our DFT code, with a search for lower electronic states, 2 runs (117 to 121 atoms): 153 to 179 s each on 16 vCPUs (AMD EPYC).", "optB88-vdW single point on a slab in our DFT code, with a search for lower electronic states, 2 runs (117 to 121 atoms): 63 to 119 s each on 16 vCPUs (AMD EPYC, Intel Xeon).", "RPBE single point on a slab in our DFT code, with a search for lower electronic states, 2 runs (117 to 121 atoms): 45 to 76 s each on 16 vCPUs (AMD EPYC, Intel Xeon).", "rev-vdW-DF2 force constants of an adsorbate by finite differences in our DFT code (121 atoms): 826 s on 16 vCPUs (Intel Xeon)."]}